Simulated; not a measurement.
{"formula": "RhPSe", "space_group": "P2_1/c", "property": "band gap under pressure", "method": {"name": "r²SCAN, from cells of slightly less and more volume with the shape and atoms relaxed, at 0 K", "program": "dft", "known_error": "In our tests of r²SCAN on nine mostly stiff crystals without moments, the gap's dE/d ln V was on average 1.0 eV from the measured one and its dE/dP 7 meV per GPa, though a soft crystal's error per GPa can be many times that."}, "values": {"gap_slope_with_pressure_meV_per_GPa": 8.4, "gap_slope_with_log_volume_eV": -1.22, "least_direct_gap_slope_with_log_volume_eV": -1.33, "hydrostatic_bulk_modulus_GPa": 146}, "structure": {"cell": {"a": 6.047, "b": 5.832, "c": 5.96, "beta": 103.38}, "sites": [["Rh", "4e", 0.2316, 0.0166, 0.244], ["P", "4e", 0.138, 0.1185, 0.856], ["Se", "4e", 0.3415, 0.619, 0.1611]], "relaxed_in": "r²SCAN", "starting_structure": "a calculated one from the Alexandria database"}, "ground_state": {"method": "r²SCAN", "program": "dft", "energy_above_hull_meV_per_atom": 22, "band_gap_eV": 0.51, "magnetic_order": "none"}, "notes_on_the_results": {"notes": ["With 2% less and more volume (steps of 0.02 in ln V), and the shape and atoms relaxed, the pressure changes by +3.07 and −2.76 GPa, which is a bulk modulus of 146 GPa. Each 1% of volume changes a by 0.39%, b by 0.27% and c by 0.33%, and the angles too.", "The r²SCAN gap changes by +26 meV when squeezed and by −23 meV when stretched, so dE/d ln V is −1.22 eV and dE/dP is 8.4 meV per GPa.", "The least direct gap changes by +26 meV when squeezed and by −27 meV when stretched, so its dE/d ln V is −1.33 eV and its dE/dP is 9.1 meV per GPa.", "The remaining notes are on the crystal's structure and ground state.", "The crystal lies 22 meV per atom above another structure of this formula, one from Alexandria in space group Pca2_1.", "At its size, the gap in r²SCAN is typically 20 to 40% too narrow, by our tests, and can be under half the real one."]}, "run_times": {"this_property": ["r²SCAN relaxation in a fixed cell, 7 runs (12 atoms, 200 k-points): from 11 s (4 steps) to 24 s (5 steps) on 16 vCPUs, summing to 2.0 min.", "r²SCAN single point with band energies, 3 runs (12 atoms, bands at 73 k-points): from 7 s to 19 s (both of those: 120 k-points) on 16 vCPUs (Intel Xeon), summing to 36 s.", "Together these used 41 vCPU-minutes."]}}